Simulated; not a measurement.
{"formula": "Na2Sr3PbO6", "space_group": "C2/m", "property": "refractive index and optical absorption", "method": {"name": "r²SCAN by independent particles, moved to HSE06's gap, without excitons, local fields, phonons or spin–orbit coupling", "program": "dft", "known_error": "In our tests on 54 crystals with direct gaps over 1.2 eV, it missed the refractive index measured below the gap by 3% on average, while Abbe numbers were about a quarter too high, and absorption near the edge was often only half the measured."}, "notes": ["If p, d or f levels of Pb form a band edge, spin–orbit coupling mixes them, which can shrink the spread between polarisations.", "The onsets share the error of HSE06's gap. In our tests on 150 semiconductors to which it gave 1 to 4 eV, HSE06 missed the measured gap by 0.3 eV on average, and was up to about 1 eV too narrow in ionic ones.", "The remaining notes are on the crystal's structure and ground state.", "The gap in r²SCAN is typically 20 to 30% too narrow, by our tests."], "values": {"refractive_index_at_long_wavelengths": 1.97, "electronic_permittivity": 3.86, "refractive_index_at_589_nm": 2.05, "refractive_index_at_589_nm_by_polarisation": {"perpendicular to the bc plane": 2.05, "along b": 2.06, "along c": 2.06}, "birefringence_at_long_wavelengths": 0.008, "birefringence_at_589_nm": 0.015, "abbe_number": 12, "onset_of_direct_absorption_at_1_per_μm_eV": 3.03, "onset_above_band_gap_eV": 0.15, "onset_of_direct_absorption_at_10_per_μm_eV": 3.46, "direct_absorption_at_589_nm_per_μm": 0, "efficiency_of_an_ideal_solar_cell_0.5_μm_thick_by_direct_absorption_percent": 4.0}, "structure": {"cell": {"a": 6.147, "b": 10.614, "c": 5.901, "beta": 110.17}, "sites": [["Na", "4g", 0, 0.1657, 0], ["Sr", "2c", 0, 0, 0.5], ["Sr", "4h", 0, 0.3264, 0.5], ["Pb", "2b", 0, 0.5, 0], ["O", "4i", 0.2785, 0, 0.2372], ["O", "8j", 0.2315, 0.3473, 0.2357]], "relaxed_in": "r²SCAN", "starting_structure": "a calculated one from the Alexandria database"}, "ground_state": {"method": "r²SCAN", "program": "dft", "energy_above_hull_meV_per_atom": 56, "magnetic_order": "none"}, "notes_on_the_results": {"notes": ["Every transition is moved up by 0.93 eV, which makes the least direct gap 2.99 eV, as in HSE06. The band gap in HSE06 is 2.88 eV, and without phonons nothing is absorbed between the two.", "The transition across r²SCAN's least direct gap, at Γ, is allowed: its Kane energy 2|p|²/m is 1.19 eV, as a mean over polarisations.", "Some polarisation reaches 1 per μm at 2.99 eV, and at 3.15 eV all of them do, a spread of 0.16 eV. The first polarisation lies nearly perpendicular to the ab plane and the last along b, 90° apart.", "Up to 10 eV, the mean ε₂, smoothed by 0.1 eV, has peaks of 3.6 at 4.0 eV, 5.2 at 6.1 eV and 4.2 at 8.6 eV.", "Sunlight (AM1.5G) offers 2.6 mA/cm² above the band gap of 2.88 eV, of which a film 500 nm thick on a mirror, with no reflection at its front, absorbs 1.7 by direct transitions. With only the radiative loss of a perfect absorber with that gap, a film's efficiency would be 4.0%."]}, "run_times": {"this_property": ["HSE06 single point with band energies (12 atoms, 60 k-points, bands at 6 k-points): 20 s on 16 vCPUs (Intel Xeon).", "r²SCAN single point with independent-particle optics (12 atoms, 96 k-points, 24-point k-mesh for the optics, 103 bands, k·p interpolation between the k-points): 85 s on 4 vCPUs (Intel Xeon).", "r²SCAN single point with independent-particle optics (12 atoms, 96 k-points, 1 k-point for the optics, 33 empty bands): 31 s on 4 vCPUs (Intel Xeon).", "Together these used 13 vCPU-minutes."]}}